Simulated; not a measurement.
{"formula": "LaInPO", "space_group": "R-3m", "property": "spin–orbit splittings at the band edges", "method": {"name": "r²SCAN with spin–orbit coupling", "program": "dft", "known_error": "In our tests on 11 semiconductors with no atom heavier than tellurium, r²SCAN's split-off energies were typically 5% under the measured ones (in Carrier and Wei, arXiv:cond-mat/0403409), while its gaps are usually too narrow, and its spin splittings have had only one test against measurement (Sakano et al., arXiv:1205.3005)."}, "notes": ["The bands, and so the gap, were made self-consistent with spin–orbit coupling, with no atom moved.", "The crystal has an inversion, which with time reversal keeps every level twofold, so no band's spins are split.", "Coordinates of k are in the reciprocal axes of the conventional cell.", "The remaining notes are on the crystal's structure and ground state.", "The gap in r²SCAN is typically 20 to 30% too narrow, by our tests."], "values": {"r²SCAN_gap_without_the_coupling_eV": 1.9, "r²SCAN_gap_with_the_coupling_eV": 1.9, "valence_top_at": "zone-boundary point k = (0, 0, 1.5)", "conduction_bottom_at": "near k = (0.35, 0.3, 0.49)", "valence_spin_splitting_meV": 0, "valence_spin_splitting_coefficient_α_eV_Å": 0, "conduction_spin_splitting_meV": 0, "conduction_spin_splitting_coefficient_α_eV_Å": 0}, "structure": {"cell": {"a": 4.064, "c": 36.991}, "sites": [["La", "6c", 0, 0, 0.2077], ["In", "6c", 0, 0, 0.0377], ["P", "6c", 0, 0, 0.4022], ["O", "6c", 0, 0, 0.1428]], "relaxed_in": "r²SCAN", "starting_structure": "a guess, made by putting other elements into another crystal's structure, and relaxing or resizing it with learned potentials"}, "ground_state": {"method": "r²SCAN", "program": "dft", "energy_above_hull_meV_per_atom": 0, "magnetic_order": "none"}, "notes_on_the_results": {"notes": ["Without the coupling, neither edge is a threefold level that lies clear of the other bands, so no split-off energy is given."]}, "run_times": {"this_property": ["r²SCAN+SOC single point with band energies (8 atoms, 64 k-points, with a search for the band edges over many further k-points): 10 s on 16 vCPUs (AMD EPYC)."]}}